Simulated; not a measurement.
{"title": "GeH₄(g) → GeH₃* + H*, at two bonded surface atoms (bare Al and bare N) on AlN(10-10)", "sort": "dissociative adsorption", "process": "epitaxy on AlN from the vapour, or its doping, pretreatment or contamination", "equation": "GeH₄(g) → GeH₃* + H*", "surface": "AlN(10-10): the unreconstructed m-plane. It is clean. The site is two bonded surface atoms (Al and N), which are bare. In the equation, * marks a group on the surface.", "molecules": ["germane"], "series": [{"series": "dissociative adsorption, as the reaction changes (crystal: AlN; face: (10-10); cover of the other sites: none; at two bonded surface atoms (bare Al and bare N))", "what_changes": "the reaction", "here": "GeH₄(g) → GeH₃* + H*"}, {"series": "dissociative adsorption, as the crystal changes (reaction: GeH₄(g) → GeH₃* + H*; face: (10-10); cover of the other sites: none; site: two bonded surface atoms)", "what_changes": "the crystal", "here": "AlN, at two bonded surface atoms (bare Al and bare N)"}, {"series": "dissociative adsorption, as the face changes (reaction: GeH₄(g) → GeH₃* + H*; crystal: AlN; cover of the other sites: none)", "what_changes": "the face", "here": "(10-10), at two bonded surface atoms (bare Al and bare N)"}, {"series": "dissociative adsorption, as the site changes (reaction: GeH₄(g) → GeH₃* + H*; crystal: AlN; face: (10-10); cover of the other sites: none)", "what_changes": "the site", "here": "at two bonded surface atoms (bare Al and bare N)"}], "method": {"slab": "The slab has 6 atomic layers, and was built at the bulk's r²SCAN+rVV10 lattice constants. Its lowest two layers are held, as is the underside's ending of H. The top's reconstruction and cover were chosen, and weren't tested against others. For this record DFT relaxed all but the 48 held atoms of the slab's 112 (Al₄₈N₄₈H₁₆), in a periodic cell of 12.42 by 9.95 Å at 90° (1.23 nm²) that is 25 Å high.", "dft": "Plane-wave PAW DFT in our DFT code, with a cutoff of 510 eV (around which the plane waves fade out), a 2×2 mesh of k-points shifted from Γ by 0.5 and 0.5 of a step, Gaussian smearing of 0.02 eV and a dipole correction. Each gas is one molecule in a box, at the same cutoff. Structures were converged on r²SCAN+rVV10's own forces, to 0.03 eV/Å unless a doubt says otherwise, by our optimiser, in which a learned potential only chooses the next point. Each energy is then a single point with a search for lower electronic states, magnetic ones included. The values in HSE06-D3(BJ), rev-vdW-DF2, RPBE and ωB97M-V are such single points on r²SCAN+rVV10's structures, and not those methods' own minima or saddles. RPBE has no dispersion term, so can put a state that dispersion binds, as it does a large adsorbed molecule, far too high.", "search": "Paths were searched with the potential PET-MAD (PET-MAD-S 1.6, learned from r²SCAN without spin), with D3(BJ) added. From 2 choices of reacting atoms it relaxed 106 poses with the bonds half made, tried to climb from 19 of them to saddles, and drove the bonds from 10 other starts, and found 14 paths, repeats included. The choices were of these sorts: GeH₃ goes to the Al atom and H to the N atom; GeH₃ goes to the N atom and H to the Al atom. 3 of the lowest paths were then tried in DFT. The record gives one that runs downhill from the gas if there is one, and otherwise the lowest, preferring those without side reactions. Each saddle has a negative curvature in DFT, and was followed down on both sides. A lower path, or another reaction altogether, may exist. Any barrier between the gas and the path's start wasn't searched for in DFT.", "zero_point_terms": "They are harmonic, from the vibrations of 11 atoms at and around the reacting bonds, with all the others held. Each is for r²SCAN+rVV10's own states, and needn't suit a method whose value is between others.", "warnings": "The optimiser's points go through the program's interface for dynamics, which can warn of a trajectory's energy whenever the search jumps to an unrelated structure. A real change of electronic state at a given structure shows against its single point, and is then listed as a doubt."}, "known_errors": ["This sort of step missed our check against measurements. Against 3 measured activation energies of hydrides' and HCl's sticking on Si(001) and Ge(001), with zero-point terms added and the lowest of our mechanisms for each, r²SCAN+rVV10 was off by 0.33 eV on average (98% of their mean size), and too low in each. On the same structures the error was 0.26 eV (77%) in HSE06-D3(BJ), 0.21 eV (62%) in rev-vdW-DF2, 0.19 eV (57%) in RPBE. An apparent activation energy of sticking is only a rough measure of the saddle's energy from the gas.", "In 94 random steps of this kind, a second search with two to four times the tries found a path more than 0.1 eV lower, or one with no barrier, in 6, where barriers averaged 1.0 eV. Six slower ones hadn't ended, and neither search can find a mechanism that wasn't among its routes.", "On our structures, mostly of non-metals, VASP's single points repeated 133 of r²SCAN+rVV10's barriers to 0.008 eV on average (1% of their mean size), and 159 reaction energies to 0.012 eV (1%). A finer k-mesh moved such values by under 0.01 eV on average (under 1%), and by 0.17 eV at most.", "Energies are electronic ones, extrapolated to no smearing, with no zero-point, thermal or entropy terms and no spin–orbit coupling. They hold for this slab and coverage, and the slab's size wasn't varied for this case."], "reacting_bonds": {"site_and_mechanism": "GeH₃ goes to the N atom and H to the Al atom", "bonds_to_form": ["Ge113–N6", "H114–Al2"], "bonds_to_break": ["Ge113–H114"]}, "outcome": "One saddle was found on the path.", "values": [{"quantity": "barrier", "definition": "The energy of the saddle less that of the adsorbed complex. The path itself starts 0.03 eV above the latter, and no barrier between those two was calculated.", "eV": {"r²SCAN+rVV10": 0.3, "HSE06-D3(BJ)": 0.24, "rev-vdW-DF2": 0.32, "RPBE": 0.35, "ωB97M-V": 0.36}, "agreement": "The slab's 4 methods with dispersion span 0.12 eV, or 40% of r²SCAN+rVV10's value.", "zero_point_term_to_add_eV": {"r²SCAN+rVV10": 0.0}}, {"quantity": "saddle's energy from the gas", "definition": "The energy of the saddle less that of the reactants apart. It's negative where the saddle lies below the gas's level.", "eV": {"r²SCAN+rVV10": -0.26, "HSE06-D3(BJ)": -0.44, "rev-vdW-DF2": -0.17, "RPBE": 0.31, "ωB97M-V": -0.21}, "agreement": "The slab's 4 methods with dispersion agree on the sign, and span 0.27 eV, or 104% of r²SCAN+rVV10's value. RPBE, without dispersion, has the opposite sign to r²SCAN+rVV10.", "zero_point_term_to_add_eV": {"r²SCAN+rVV10": 0.03}}, {"quantity": "reverse barrier", "definition": "The energy of the saddle less that of the path's end.", "eV": {"r²SCAN+rVV10": 1.8, "HSE06-D3(BJ)": 1.81, "rev-vdW-DF2": 1.71, "RPBE": 1.56, "ωB97M-V": 1.87}, "agreement": "The slab's 4 methods with dispersion span 0.16 eV, or 9% of r²SCAN+rVV10's value.", "zero_point_term_to_add_eV": {"r²SCAN+rVV10": -0.01}}, {"quantity": "adsorption energy", "definition": "The energy of the adsorbed complex less that of the reactants apart. It's negative where the gas binds, before it reacts. Only places near the reacting sites were searched.", "eV": {"r²SCAN+rVV10": -0.56, "HSE06-D3(BJ)": -0.68, "rev-vdW-DF2": -0.49, "RPBE": -0.04, "ωB97M-V": -0.57}, "agreement": "The slab's 4 methods with dispersion agree on the sign, and span 0.19 eV, or 34% of r²SCAN+rVV10's value. RPBE, without dispersion, has the same sign as r²SCAN+rVV10.", "zero_point_term_to_add_eV": {"r²SCAN+rVV10": 0.03}}, {"quantity": "reaction energy", "definition": "The energy of the path's end less that of the reactants apart. It's negative where the step releases energy. The product is the minimum in which this path ends, and may not be the lowest.", "eV": {"r²SCAN+rVV10": -2.06, "HSE06-D3(BJ)": -2.25, "rev-vdW-DF2": -1.88, "RPBE": -1.25, "ωB97M-V": -2.07}, "agreement": "The slab's 4 methods with dispersion agree on the sign, and span 0.37 eV, or 18% of r²SCAN+rVV10's value. RPBE, without dispersion, has the same sign as r²SCAN+rVV10.", "zero_point_term_to_add_eV": {"r²SCAN+rVV10": 0.05}}, {"quantity": "reaction energy to the lowest product found", "definition": "The same equation's energy, to the lowest product of a separate search over sites and conformers, which a learned potential proposed and DFT relaxed. No path to that product was calculated. This case's series take this value. Its route or site, before it relaxed: GeH₃ goes to the Al atom and H to the N atom. In it Al2 is bonded to N23, N22, N6 and Ge113; N6 is bonded to H114, Al26, Al27 and Al2; Ge113 is bonded to H115, H117, H116, Al2 and Al3; H114 is bonded to N6. It's also held by Al3–H116.", "eV": {"r²SCAN+rVV10": -2.3, "HSE06-D3(BJ)": -2.53, "rev-vdW-DF2": -2.16, "RPBE": -1.7, "ωB97M-V": -2.29}, "agreement": "The slab's 4 methods with dispersion agree on the sign, and span 0.37 eV, or 16% of r²SCAN+rVV10's value. RPBE, without dispersion, has the same sign as r²SCAN+rVV10."}], "rate_constants": {"about": "log₁₀ of rates in s⁻¹ over one saddle at one site, by harmonic transition-state theory. Each takes its method's energies, and r²SCAN+rVV10's quantum vibrations of the atoms that the zero-point terms cover, with those under 50 cm⁻¹ raised to that. The spread is that of the methods with dispersion. It isn't the whole error, since tunnelling, other paths, anharmonic motion and the other atoms' entropy are left out. None is given where a barrier is too low for the theory, or from a molecule that the method binds by under 3kT. They haven't been checked against measurements, and aren't rates of growth or etching.", "tables": [{"of": "From the gas over the saddle. It's for a free site and an ideal gas at 1 Torr, and holds while adsorbed molecules mostly desorb again. None is given where they would mostly fill the site.", "rates": [{"celsius": 1100, "log10_per_second": {"r²SCAN+rVV10": 3.4, "HSE06-D3(BJ)": 4.0, "rev-vdW-DF2": 3.1, "RPBE": 1.3, "ωB97M-V": 3.2}, "spread_in_decades": 0.9}, {"celsius": 1350, "log10_per_second": {"r²SCAN+rVV10": 3.4, "HSE06-D3(BJ)": 3.9, "rev-vdW-DF2": 3.1, "RPBE": 1.6, "ωB97M-V": 3.2}, "spread_in_decades": 0.8}, {"celsius": 1600, "log10_per_second": {"r²SCAN+rVV10": 3.4, "HSE06-D3(BJ)": 3.9, "rev-vdW-DF2": 3.1, "RPBE": 1.9, "ωB97M-V": 3.2}, "spread_in_decades": 0.8}]}, {"of": "From the adsorbed complex over the saddle. The molecule can desorb instead, so this doesn't rank gases by how readily they react.", "rates": [{"celsius": 1100, "log10_per_second": {"r²SCAN+rVV10": 10.8, "HSE06-D3(BJ)": 11.0, "rev-vdW-DF2": 10.7, "RPBE": null, "ωB97M-V": 10.6}, "spread_in_decades": 0.4}, {"celsius": 1350, "log10_per_second": {"r²SCAN+rVV10": 11.0, "HSE06-D3(BJ)": 11.2, "rev-vdW-DF2": 10.9, "RPBE": null, "ωB97M-V": 10.8}, "spread_in_decades": 0.4}, {"celsius": 1600, "log10_per_second": {"r²SCAN+rVV10": 11.1, "HSE06-D3(BJ)": 11.3, "rev-vdW-DF2": null, "RPBE": null, "ωB97M-V": 10.9}}]}, {"of": "Backwards from the path's end over the saddle.", "rates": [{"celsius": 1100, "log10_per_second": {"r²SCAN+rVV10": 6.9, "HSE06-D3(BJ)": 6.8, "rev-vdW-DF2": 7.2, "RPBE": 7.7, "ωB97M-V": 6.6}, "spread_in_decades": 0.6}, {"celsius": 1350, "log10_per_second": {"r²SCAN+rVV10": 7.9, "HSE06-D3(BJ)": 7.8, "rev-vdW-DF2": 8.2, "RPBE": 8.6, "ωB97M-V": 7.7}, "spread_in_decades": 0.5}, {"celsius": 1600, "log10_per_second": {"r²SCAN+rVV10": 8.6, "HSE06-D3(BJ)": 8.6, "rev-vdW-DF2": 8.9, "RPBE": 9.3, "ωB97M-V": 8.5}, "spread_in_decades": 0.4}]}]}, "states": {"about": "All of these are r²SCAN+rVV10's, unless a key names another method. An atom's number is its place in the cell, and a bonded neighbour is any atom within about 1.3 times the sum of the covalent radii, which at a saddle can be a mere contact. Energies count from the surface before the step, with any arriving gas far away. An imaginary wavenumber is from DFT's curvature along a direction that the optimiser's model gave, so its size is a lower limit. Stiff vibrations are the harmonic ones above 1300 cm⁻¹, of the atoms around the reacting bonds alone. A slab's gap and edges are those of the whole thin slab at its k-points, surface states and underside included, so they aren't the material's own. Those points omit Γ, so they can overstate even the slab's gap, and serve only to compare states. Where a molecule has no bound empty level, its LUMO is a state of its box. The dipole is the whole cell's, and is positive where its positive end is on top.", "in_order": [{"state": "the surface before the step", "is": "a minimum", "bonded_neighbours_Å": {"Al2": "N6 1.76, N22 1.84, N23 1.84", "N6": "Al2 1.76, Al26 1.83, Al27 1.83"}, "bader_charges_e": {"Al2": 2.43, "N6": -2.42}, "gap_eV": {"r²SCAN+rVV10": 3.45, "HSE06-D3(BJ)": 4.18}, "band_edges_from_the_vacuum_eV": {"r²SCAN+rVV10": {"highest_filled": -5.82, "lowest_empty": -2.37}, "HSE06-D3(BJ)": {"highest_filled": -6.3, "lowest_empty": -2.12}}, "dipole_e_Å": 0.98}, {"state": "the arriving gas", "is": "a molecule of GeH₄", "lengths_Å": {"Ge113–H114": 1.52}, "stiff_vibrations_per_cm": [2165, 2175, 2176, 2176], "bonded_neighbours_Å": {"Ge113": "H114 1.52, H117 1.52, H116 1.52, H115 1.52", "H114": "Ge113 1.52"}, "bader_charges_e": {"Ge113": 1.32, "H114": -0.33}, "homo_lumo_gap_eV": {"r²SCAN+rVV10": 8.5, "HSE06-D3(BJ)": 8.66}}, {"state": "the adsorbed complex", "is": "a minimum off the path, the lowest that was found with the gas whole, which may lie at another site", "energy_eV": -0.56, "lengths_Å": {"Ge113–H114": 1.51, "H115–Al10": 2.1, "H116–Al9": 2.13}, "stiff_vibrations_per_cm": [1996, 2014, 2167, 2237], "bonded_neighbours_Å": {"Al9": "N13 1.77, N30 1.84, N29 1.85", "Al10": "N14 1.77, N30 1.84, N31 1.85", "Ge113": "H114 1.51, H117 1.52, H116 1.55, H115 1.55", "H114": "Ge113 1.51", "H115": "Ge113 1.55", "H116": "Ge113 1.55"}, "bader_charges_e": {"Al9": 2.45, "Al10": 2.45, "Ge113": 1.39, "H114": -0.26, "H115": -0.44, "H116": -0.43, "sum over the atoms from the gas": -0.04}, "gap_eV": {"r²SCAN+rVV10": 3.26, "HSE06-D3(BJ)": 3.98}, "dipole_e_Å": 1.36}, {"state": "the path's start", "is": "a minimum", "energy_eV": -0.53, "lengths_Å": {"Ge113–N6": 3.25, "H114–Al2": 1.93, "Ge113–H114": 1.57}, "other_bonds_since_the_reactants": "Al2–Ge113 formed"}, {"state": "the saddle", "is": "a saddle", "energy_eV": -0.26, "lengths_Å": {"Ge113–N6": 2.36, "H114–Al2": 1.75, "Ge113–H114": 1.71}, "angles_deg": {"H114–Ge113–N6": 76, "Ge113–H114–Al2": 108}, "imaginary_wavenumber_per_cm": 163, "stiff_vibrations_per_cm": [1552, 1982, 2107, 2164], "bonded_neighbours_Å": {"Al2": "H114 1.75, N6 1.81, N22 1.85, N23 1.86", "N6": "Al2 1.81, Al27 1.84, Al26 1.84, Ge113 2.36", "Ge113": "H117 1.52, H115 1.52, H116 1.56, H114 1.71, N6 2.36", "H114": "Ge113 1.71, Al2 1.75"}, "bader_charges_e": {"Al2": 2.48, "N6": -2.35, "Ge113": 1.47, "H114": -0.61, "sum over the atoms from the gas": -0.14}, "gap_eV": {"r²SCAN+rVV10": 3.24, "HSE06-D3(BJ)": 3.96}, "dipole_e_Å": 0.93}, {"state": "the path's end", "is": "a minimum", "energy_eV": -2.06, "lengths_Å": {"Ge113–N6": 1.85, "H114–Al2": 1.61, "Ge113–H114": 2.82}, "stiff_vibrations_per_cm": [1711, 1815, 2177, 2199], "bonded_neighbours_Å": {"Al2": "H114 1.61, N22 1.89, N23 1.89, N6 1.95", "N6": "Ge113 1.85, Al27 1.90, Al26 1.90, Al2 1.95", "Ge113": "H116 1.52, H117 1.52, H115 1.63, N6 1.85", "H114": "Al2 1.61"}, "bader_charges_e": {"Al2": 2.46, "N6": -2.18, "Ge113": 1.57, "H114": -0.77, "sum over the atoms from the gas": -0.33}, "gap_eV": {"r²SCAN+rVV10": 3.28, "HSE06-D3(BJ)": 4.03}, "dipole_e_Å": 1.02, "other_bonds_since_the_reactants": "Al10–H115 formed"}]}, "structures": {"about": "Positions in Å of the reacting groups and the atoms that hold them, with the vacuum along +z. The slab is periodic in its plane, so two bonded atoms may be printed a cell apart. The minima and saddles are r²SCAN+rVV10's.", "the path's start": "Al2 4.66 2.57 13.60; N6 4.66 4.35 13.73; Al10 4.66 7.56 13.52; N22 3.11 1.85 12.88; N23 6.20 1.85 12.88; Al26 3.11 4.92 12.95; Al27 6.20 4.92 12.95; Ge113 4.69 2.85 16.61; H114 4.65 1.85 15.39; H115 3.42 3.67 16.56; H116 4.71 1.88 17.79; H117 5.96 3.65 16.51", "the saddle": "Al2 4.65 2.53 13.65; N6 4.66 4.35 13.73; Al10 4.66 7.58 13.51; N22 3.11 1.86 12.88; N23 6.20 1.86 12.89; Al26 3.10 4.92 12.94; Al27 6.21 4.92 12.94; Ge113 4.63 3.96 16.06; H114 4.58 2.39 15.40; H115 3.47 4.95 16.05; H116 4.43 3.21 17.42; H117 6.06 4.48 16.10", "the path's end": "Al2 4.66 2.42 13.84; N6 4.66 4.37 13.76; Al10 4.66 7.55 13.63; N22 3.13 1.87 12.89; N23 6.19 1.87 12.89; Al26 3.06 4.93 12.88; Al27 6.25 4.93 12.88; Ge113 4.66 5.01 15.49; H114 4.65 2.19 15.43; H115 4.65 6.62 15.29; H116 3.37 4.76 16.25; H117 5.95 4.78 16.25"}, "run_times": ["relaxations with the learned potential PET-MAD and D3(BJ) (112 atoms): 51 s on 8 vCPUs (AMD EPYC).", "search for the step's paths with the learned potential PET-MAD and D3(BJ) (117 atoms): 2,295 s on 16 vCPUs (AMD EPYC).", "r²SCAN+rVV10 relaxation in our DFT code, with the learned potential PET-MAD choosing the steps, 5 runs (112 to 117 atoms): 55 to 162 s each on 16 vCPUs (AMD EPYC, Intel Xeon).", "r²SCAN+rVV10 single point in our DFT code, with a search for lower electronic states, 8 runs (112 to 117 atoms): 98 to 229 s each on 16 vCPUs (AMD EPYC, AMD EPYC 9755, Intel Xeon).", "r²SCAN+rVV10 relaxation of a molecule in our DFT code, with the learned potential PET-MAD choosing the steps (5 atoms): 18 s on 8 vCPUs (AMD EPYC).", "r²SCAN+rVV10 single point of a molecule in our DFT code, with a search for lower electronic states (5 atoms): 19 s on 8 vCPUs (AMD EPYC).", "r²SCAN+rVV10 search for saddles and their ends in our DFT code, with the learned potential PET-MAD choosing the steps (117 atoms): 442 s on 16 vCPUs (AMD EPYC).", "rev-vdW-DF2 single point of a molecule in our DFT code, with a search for lower electronic states (5 atoms): 11 s on 8 vCPUs (AMD EPYC).", "RPBE single point of a molecule in our DFT code, with a search for lower electronic states (5 atoms): 6 s on 8 vCPUs (AMD EPYC).", "HSE06-D3(BJ) single point of a molecule in our DFT code, with a search for lower electronic states (5 atoms): 16 s on 8 vCPUs (AMD EPYC).", "ωB97M-V single point of a molecule in our DFT code, with a search for lower electronic states (5 atoms): 36 s on 8 vCPUs (AMD EPYC).", "rev-vdW-DF2 single point in our DFT code, with a search for lower electronic states, 2 runs (112 to 117 atoms): 79 to 80 s each on 16 vCPUs (AMD EPYC, Intel Xeon).", "RPBE single point in our DFT code, with a search for lower electronic states, 2 runs (112 to 117 atoms): 56 to 60 s each on 16 vCPUs (AMD EPYC).", "HSE06-D3(BJ) single point in our DFT code, with a search for lower electronic states (112 atoms): 18 s on one H200.", "ωB97M-V single point in our DFT code, with a search for lower electronic states (112 atoms): 44 s on one H200.", "rev-vdW-DF2 single points on 3 structures in our DFT code, with a search for lower electronic states (117 atoms): 157 s on 16 vCPUs (AMD EPYC).", "RPBE single points on 3 structures in our DFT code, with a search for lower electronic states (117 atoms): 196 s on 16 vCPUs (AMD EPYC 9755).", "HSE06-D3(BJ) single points on 3 structures in our DFT code, with a search for lower electronic states (117 atoms): 1,612 s on 16 vCPUs (Intel Xeon).", "ωB97M-V single points on 3 structures in our DFT code, with a search for lower electronic states (117 atoms): 6,547 s on 16 vCPUs (Intel Xeon).", "r²SCAN+rVV10 force constants by finite differences in our DFT code, 4 runs (112 to 117 atoms): 480 to 2,004 s each on 16 vCPUs (AMD EPYC, Intel Xeon).", "r²SCAN+rVV10 force constants by finite differences in our DFT code (5 atoms): 53 s on 8 vCPUs (AMD EPYC).", "search for the lowest product with the learned potential PET-MAD and D3(BJ) (117 atoms): 219 s on 16 vCPUs (Intel Xeon).", "HSE06-D3(BJ) single point in our DFT code, with a search for lower electronic states (117 atoms): 40 s on one H100.", "ωB97M-V single point in our DFT code, with a search for lower electronic states (117 atoms): 43 s on one H100."]}